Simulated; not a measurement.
{"formula": "BaPdSn2Si", "space_group": "I4mm", "property": "electric field gradients and quadrupole couplings", "method": {"name": "r²SCAN", "program": "our DFT code", "known_error": "In our tests on 74 crystals, 83 quadrupole couplings of various elements lay typically 10% from the measured ones, and within 25% four times in five, though small ones can be far off."}, "notes": ["The gradients are for atoms at rest. Vzz is the tensor's principal value of largest size. A coupling is the size of eQVzz/h, for the isotope's tabulated quadrupole moment Q (Stone, IAEA, INDC(NDS)-0833, 2021).", "Spin–orbit coupling is left out, which can move the gradients at and beside Sn. In our tests it moved some heavy elements' by next to nothing, and Bi's in Bi₂Se₃ by over half.", "The gradient at Pd is what is left of large parts that cancel. In our repeats of gradients over 0.3 × 10²¹ V/m² that passed our other checks, our DFT code's and VASP's sizes differed by over a quarter at 3 of 36 sites of Pd and 12 of 55 of Pt."], "caution": "Some of these results are doubtful; see the notes after them.", "values": {"sites": {"Ba": {"Vzz_1e21_V_per_m2": 4.71, "asymmetry": 0.0, "Vzz_axis": "along c", "isotope": "137Ba", "quadrupole_coupling_size_MHz": 26.9, "highest_NQR_line_MHz": 13.4}, "Pd": {"Vzz_1e21_V_per_m2": -3.62, "asymmetry": 0.0, "isotope": "105Pd", "quadrupole_coupling_size_MHz": 57.8, "highest_NQR_line_MHz": 17.3}, "Sn": {"Vzz_1e21_V_per_m2": 15.7, "asymmetry": 0.64}, "Si": {"Vzz_1e21_V_per_m2": -2.81, "asymmetry": 0.0}}}, "structure": {"cell": {"a": 4.753, "c": 10.87}, "sites": [["Ba", "2a", 0, 0, 0], ["Pd", "2a", 0, 0, 0.368], ["Sn", "4b", 0, 0.5, 0.2441], ["Si", "2a", 0, 0, 0.5899]], "relaxed_in": "r²SCAN", "starting_structure": "a calculated one from the Open Quantum Materials Database"}, "ground_state": {"method": "r²SCAN", "program": "our DFT code", "energy_above_hull_meV_per_atom": 45, "magnetic_order": "none"}, "notes_on_the_results": {"notes": ["At Pd, Sn and Si, a coarser mesh of k-points may change the gradient by up to a quarter, or by 0.04 × 10²¹ V/m² where it is small."]}, "run_times": {"this_property": ["Our DFT code, r²SCAN single point with electric field gradients, 2 runs (5 atoms): 23 s (1,600 k-points) and 39 s (3,200 k-points) on 4 vCPUs (AMD EPYC)."]}}